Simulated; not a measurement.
{"formula": "AgFe2I6Cl2", "space_group": "P-3", "property": "relaxed structure and formation energy", "method": {"name": "r²SCAN+U+rVV10 (U = 2.5 eV on Fe)", "program": "dft", "known_error": "On oxides and halides with a U in our tests, it missed measured formation enthalpies by 0.03 eV per atom and volumes by 2% on average. Its competing phases and elements may have used any of our builds. Put on one zero, their energies agreed within 0.13 meV per atom in nine of ten, but about one magnetic run in fifty ended in another state."}, "notes": ["A learned potential took the relaxation's first steps, and DFT finished it. No distortion of lower symmetry was looked for, except any that an order of spins or orbitals brings, so the crystal may be unstable against one.", "The values with spin–orbit coupling rest on a further run, with no atom moved and the spins started along c. All the others leave it out.", "The hull is built from a list of measured and predicted phases of these elements, in the same method. Most of those were relaxed by a learned potential and then loosely by DFT, which in a few left the potential's cell as it was.", "The energies of the metals with a U, and of O₂, F₂ and Cl₂, each have a shift that is fitted to measured formation enthalpies.", "The states at the Fermi level are averaged over about 0.1 eV.", "The formation energy is relative to fcc Ag, Fe's fitted energy, solid I₂ and Cl₂'s fitted energy.", "Our list of phases has no other structure of this formula, so none was compared.", "r²SCAN+U+rVV10 can choose the wrong magnetic order, or give one to a crystal that really has none."], "caution": "Some of these results are doubtful; see the notes after them.", "values": {"formation_energy_eV_per_atom": -0.328, "energy_above_hull_meV_per_atom": 170, "band_gap_eV": 0.0, "states_at_fermi_level_per_eV_per_atom": 0.4, "unenhanced_sommerfeld_coefficient_mJ_per_K2_per_mol_of_atoms": 0.95, "density_g_per_cm3": 4.22, "volume_Å3_per_atom": 37.63, "magnetic_order": "ferromagnetic", "kind_of_order_is_decided_in_this_method": false, "net_moment_μB_per_formula_unit": 9.0, "formation_energy_with_spin_orbit_eV_per_atom": -0.327, "band_gap_with_spin_orbit_eV": 0.0, "states_at_fermi_level_with_spin_orbit_per_eV_per_atom": 0.46, "dimensions_of_bonding": 2, "is_polar": false, "nearest_neighbours_Å": {"Fe–Cl": 2.15, "Fe–I": 2.58, "Ag–I": 2.93}, "neighbours": {"Ag": "6 I at 2.93 Å [AgI₆ octahedron]", "Fe": "1 Cl at 2.15 Å and 3 I at 2.58 Å [FeClI₃ tetrahedron]", "I": "1 Fe at 2.58 Å and 1 Ag at 2.93 Å (Fe–I–Ag 123°)", "Cl": "1 Fe at 2.15 Å"}, "lowest_mixture_of_other_formulas": [{"formula": "FeCl2", "space_group": "C2/m", "share_of_atoms": 0.273, "formation_energy_eV_per_atom": -1.217, "structure_is_from": "the Materials Project"}, {"formula": "FeI2", "space_group": "C2/m", "share_of_atoms": 0.273, "formation_energy_eV_per_atom": -0.431, "structure_is_from": "the Materials Project"}, {"formula": "I2", "share_of_atoms": 0.273}, {"formula": "AgI", "space_group": "P6_3mc", "share_of_atoms": 0.182, "formation_energy_eV_per_atom": -0.269, "structure_is_from": "the Materials Project"}], "energy_above_that_mixture_meV_per_atom": 170}, "structure": {"cell": {"a": 7.066, "c": 9.573}, "sites": [["Ag", "1a", 0, 0, 0], ["Fe", "2d", "1/3", "2/3", 0.2722], ["I", "6g", 0.0137, 0.3399, 0.8173], ["Cl", "2d", "1/3", "2/3", 0.4968]], "relaxed_in": "r²SCAN+U+rVV10 (U = 2.5 eV on Fe)", "before_relaxation": {"source": "a calculated one from the Alexandria database", "space_group": "P-3", "cell": {"a": 7.184, "c": 9.936}, "sites": [["Ag", "1a", 0, 0, 0], ["Fe", "2d", "1/3", "2/3", 0.2662], ["I", "6g", 0.0022, 0.3337, 0.8198], ["Cl", "2d", "1/3", "2/3", 0.482]]}}, "notes_on_the_results": {"notes": ["Through its 6 I, Ag shares corners with 6 Fe. Through its 3 I and 1 Cl, Fe shares corners with 3 Ag.", "The strongest bonds, judged by their lengths, form layers, and the shortest contact between those is I–Cl at 3.83 Å.", "The magnetic order is undecided, since the lowest states are too close to rank with confidence.", "The Fe ions lie on a symmetry axis and, by a rough count from the net moment, may have their d level partly filled. Uniform strains that split it led to no clearly lower state, but no run started from a Jahn–Teller distortion that alternates from ion to ion. So r²SCAN+U+rVV10 could have missed a gap that needs such a distortion, or an order of the orbitals or charges.", "Occupations of the d shells' natural orbitals, out of 1 for each spin, with U = 2.5 eV on Fe: Fe, majority 1.00 × 2, 0.99 × 3 and minority 0.31 × 2, 0.27, 0.13 × 2.", "The electrons with a U may settle in several states, and this is the lowest that a search found in this cell.", "Its Fermi level lies about 0.2 eV below a gap of about 1.0 eV, with 1 hole between them for every 11 atoms.", "The crystal comes out as a metal with its U, which suits insulators: a U favours moments, and an order of charges or orbitals that would open a gap can be missed."]}, "run_times": {"relaxation_and_ground_state": ["The learned potential PET-OMat, first guess at the structure, which DFT may not use (11 atoms): 9 s on 4 vCPUs (AMD EPYC).", "r²SCAN+U+rVV10 single point, 10 runs (11 atoms): from 11 s (48 k-points, light settings) to 33 s (48 k-points, spin-polarised, light settings) on 4 vCPUs, summing to 3.2 min.", "r²SCAN+U+rVV10 single point, 11 runs (spin-polarised, light settings): from 8 s (11 atoms, 4×4×4 k-mesh) to 1.7 min (44 atoms, 16 k-points) on 16 vCPUs (Intel Xeon), summing to 5.1 min.", "r²SCAN+U+rVV10 search for the lowest filling of the orbitals, 2 runs (11 atoms, 9 k-points, spin-polarised, light settings): 27 s to 1.9 min each on 4 vCPUs (Intel Xeon).", "r²SCAN+U+rVV10 relaxation, 4 runs (spin-polarised): from 43 s (11 atoms, 294 k-points, 2 steps) to 1.8 min (22 atoms, 147 k-points, 4 steps) on 16 vCPUs (Intel Xeon), summing to 5.7 min.", "r²SCAN+U+rVV10 single point with band energies, 2 runs (11 atoms, 294 k-points, spin-polarised): 42 s (bands at 70 k-points) and 53 s (bands at 116 k-points) on 16 vCPUs (Intel Xeon).", "r²SCAN+U+rVV10 single point with density of states (11 atoms, 48 k-points, 384-point k-mesh for the density of states, spin-polarised): 24 s on 16 vCPUs (Intel Xeon).", "r²SCAN+U+rVV10+SOC single point with density of states (11 atoms, 48 k-points, 384-point k-mesh for the density of states): 68 s on 16 vCPUs (Intel Xeon).", "Together these used 4.1 vCPU-hours."]}}